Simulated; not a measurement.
{"formula": "AgPtF5", "space_group": "C2/c", "property": "Bader charges", "method": {"name": "r²SCAN, with Bader's analysis of the density", "program": "our DFT code", "known_error": "In our tests on over 100 crystals, our DFT code's and VASP's mean charges of an element differed by 0.01 e in the median, and by about 0.3 e at most, in perchlorates, where our DFT code's match a calculation with all the electrons."}, "notes": ["Sites are numbered by element in the order of the structure's list, and are given only where an element's atoms differ by 0.05 e or more.", "A Bader charge is not an oxidation state: in a salt it's usually smaller, and in an alloy it also counts how the atoms share the space.", "Our own script averages the atoms' charges, and gives any maximum of the density on a bond between two like atoms of a non-metal or metalloid to those atoms.", "The values leave out spin–orbit coupling.", "The remaining notes are on the crystal's structure and ground state.", "r²SCAN puts Cu's and Ag's filled d levels too high, so such a compound's gap is typically 1 to 2 eV too narrow, and can close."], "caution": "The crystal's structure or ground state is in some doubt; see the notes after the results.", "values": {"mean_charges_e": {"Ag": 0.96, "Pt": 1.99, "F": -0.59}, "charges_of_unlike_sites_e": {"F1": -0.54, "F2": -0.6, "F3": -0.6}, "mean_basin_volumes_Å3": {"Ag": 18.7, "Pt": 13.0, "F": 14.7}}, "structure": {"cell": {"a": 8.794, "b": 6.916, "c": 7.438, "beta": 110.83}, "sites": [["Ag", "4e", 0, 0.47, 0.25], ["Pt", "4a", 0, 0, 0], ["F", "4e", 0, 0.101, 0.25], ["F", "8f", 0.054, 0.2693, 0.9735], ["F", "8f", 0.2276, 0.0725, 0.6236]], "relaxed_in": "r²SCAN", "starting_structure": "a calculated one from the Alexandria database"}, "ground_state": {"method": "r²SCAN", "program": "our DFT code", "energy_above_hull_meV_per_atom": 33, "magnetic_order": "none"}, "notes_on_the_results": {"notes": ["The remaining notes are on the crystal's structure and ground state.", "The crystal lies 33 meV per atom above another structure of this formula, one built by analogy with a form of AgGeF₅, in space group C2/c too but with its atoms arranged differently."]}, "run_times": {"this_property": ["Our DFT code, r²SCAN single point with Bader charges (14 atoms, 192 k-points): 28 s on 4 vCPUs (AMD EPYC)."]}}